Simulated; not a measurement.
{"formula": "Li2CuBrCl2", "space_group": "Cmc2_1", "property": "refractive index and optical absorption", "method": {"name": "r²SCAN by independent particles, moved to HSE06's gap, without excitons, local fields, phonons or spin–orbit coupling", "program": "dft", "known_error": "In our tests on 54 crystals with direct gaps over 1.2 eV, it missed the refractive index measured below the gap by 3% on average, while Abbe numbers were about a quarter too high, and absorption near the edge was often only half the measured."}, "notes": ["The onsets rest on HSE06's gap, which is too narrow in such halides, and leave out excitons, which lower a real edge and so take back part of that error. In our tests on five, that gap lay from 1.5 eV under the measured edge of absorption to 0.3 above it.", "The remaining notes are on the crystal's structure and ground state.", "r²SCAN binds monovalent Cu in halides too weakly against divalent Cu and the metal, by 0.3 to 0.5 eV for each Cu atom in our tests against measurement. So it makes the real CuCl, CuBr and CuI unstable, and halides with less Cu too stable.", "r²SCAN puts Cu's and Ag's filled d levels too high, so such a compound's gap is typically 1 to 2 eV too narrow, and can close."], "structure": {"cell": {"a": 11.683, "b": 6.802, "c": 6.432}, "sites": [["Li", "8b", 0.1739, 0.1594, 0], ["Cu", "4a", 0, 0.3186, 0.48], ["Br", "4a", 0, 0.3367, 0.861], ["Cl", "8b", 0.1668, 0.165, 0.3681]], "relaxed_in": "r²SCAN", "starting_structure": "a calculated one from the Alexandria database"}, "values": {"refractive_index_at_long_wavelengths": 1.72, "electronic_permittivity": 2.96, "refractive_index_at_589_nm": 1.75, "refractive_index_at_589_nm_by_polarisation": {"along a": 1.74, "along b": 1.75, "along c": 1.76}, "birefringence_at_long_wavelengths": 0.023, "birefringence_at_589_nm": 0.027, "abbe_number": 38, "onset_of_direct_absorption_at_1_per_μm_eV": 4.29, "onset_above_band_gap_eV": 0.08, "onset_of_direct_absorption_at_10_per_μm_eV": 5.52, "direct_absorption_at_589_nm_per_μm": 0, "efficiency_of_an_ideal_solar_cell_0.5_μm_thick_by_direct_absorption_percent": 0.0}, "ground_state": {"method": "r²SCAN", "program": "dft", "energy_above_hull_meV_per_atom": 40, "magnetic_order": "none"}, "notes_on_the_results": {"notes": ["Every transition is moved up by 1.38 eV, which makes the least direct gap 4.21 eV, as in HSE06. That is also its band gap.", "The transition across r²SCAN's least direct gap, at Γ, is weak: its Kane energy 2|p|²/m is 0.58 eV, as a mean over polarisations (0.00 along a, 0.81 along b and 0.93 along c). That is summed over the 2 transitions within about 0.03 eV of the lowest. No transition at that point up to 3.0 eV higher has a mean Kane energy of 1 eV.", "The polarisations' onsets lie close together: their spread, from where one reaches 1 per μm to where all do, is 0.05 eV.", "Up to 11 eV, the mean ε₂, smoothed by 0.1 eV, has peaks of 1.6 at 7.0 eV, 1.4 at 7.8 eV and 5.3 at 10.0 eV."]}, "run_times": {"this_property": ["HSE06 single point with band energies (12 atoms, 36 k-points, bands at 5 k-points): 20 s on 16 vCPUs (Intel Xeon).", "r²SCAN single point with independent-particle optics (12 atoms, 72 k-points, 36-point k-mesh for the optics, 95 bands, k·p interpolation between the k-points): 65 s on 4 vCPUs (Intel Xeon).", "r²SCAN single point with independent-particle optics (12 atoms, 72 k-points, 1 k-point for the optics, 23 empty bands): 28 s on 4 vCPUs (Intel Xeon).", "Together these used 12 vCPU-minutes."]}}